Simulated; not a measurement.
{"series": "Co(CO)3*, on the clean faces of conductors", "what_changes": "the face", "about": "These values are gathered from the members' own records, and the series may have further members that aren't given here. A pair of members is compared in the methods that have both. The methods disagree on it if two put it in opposite orders, each by more than any stated margin, and it's otherwise too close to tell if one is within that margin. Signs are counted likewise. A percentage is null where the mean size is within the margin. Agreement between methods doesn't show that they're right.", "quantities": [{"quantity": "the energy of Co(solid) + 3 CH4(g) + 3 H2O(g) → Co(CO)3* + 9 H2(g), in eV", "methods_and_checks": ["Plane-wave PAW DFT. rev-vdW-DF2 made the structures and vibrations, from starts that learned potentials proposed, and r²SCAN+rVV10, optB88-vdW and RPBE are single points on those structures. optB88-vdW is close kin to rev-vdW-DF2, so their agreement shows little, and RPBE has no dispersion, so it binds large fragments too weakly. A star marks what is adsorbed. Each fragment is alone in its cell on a clean face, where a film that grows is crowded and rough. Energies are electronic, with no zero-point energy unless they say so. Against 9 binding energies of H, O and small molecules on Ru, Rh and Ir, derived from measurements, the mean absolute error was 0.33 eV (29% of the mean size) in rev-vdW-DF2, 0.49 (43%) in r²SCAN+rVV10, 0.33 (29%) in optB88-vdW and 0.29 (25%) in RPBE. In rev-vdW-DF2, all of them were too strong. RPBE's error is mostly that of NH₃ and two alkanes, which it binds too weakly or not at all. In rev-vdW-DF2, 7 differences between them of over 0.2 eV (0.61 on average) were 25% off, and 100% had the right sign. So rev-vdW-DF2 missed our pass mark (0.2 eV and 25%, with differences under 50% off and 85% right in sign). Trends between faces are barely tested. No measured case had a halogen, a precursor or a large ligand, or was on Mo or a compound. In all 26 whole reactions that were checked against tabulated enthalpies (of metal halides, carbonyls and RuO₄), all four methods put the way from the gaseous precursor to the film too far uphill, by a mean 1.6 to 1.9 eV a molecule (47% to 57% of the mean size). Their spread doesn't show this error, and how it's shared among the steps is unknown."], "members": [{"member": "Co(0001)", "note": "It has a ligand that touches its Co only by another atom than the usual C, which is 2.59 Å away. It has a ligand that touches its Co only by another atom than the usual C, which is 2.38 Å away.", "rev-vdW-DF2": 3.96, "r²SCAN+rVV10": 4.83, "optB88-vdW": 3.79, "RPBE": 5.65}, {"member": "CoAl(110)", "rev-vdW-DF2": 3.4, "r²SCAN+rVV10": 4.25, "optB88-vdW": 3.18, "RPBE": 4.53}, {"member": "CoSi(100)", "note": "In DFT 4 of its 6 starts didn't stay whole, and the lowest of those became Co(CO)2* + CO*, so this minimum may be a high and short-lived one, whose energy is no guide to how strongly the face binds it.", "rev-vdW-DF2": 3.54, "r²SCAN+rVV10": 4.36, "optB88-vdW": 3.28, "RPBE": 4.62}, {"member": "CoSi₂(110)", "rev-vdW-DF2": 3.77, "r²SCAN+rVV10": 4.51, "optB88-vdW": 3.52, "RPBE": 4.67}, {"member": "CoSi₂(111)", "note": "In DFT 3 of its 5 starts didn't stay whole, and the lowest of those became Co(CO)2* + CO*, so this minimum may be a high and short-lived one, whose energy is no guide to how strongly the face binds it.", "rev-vdW-DF2": 4.41, "r²SCAN+rVV10": 5.37, "optB88-vdW": 4.08, "RPBE": 5.31}], "agreement": {"margin": 0.05, "all methods but RPBE": {"on_each_member's_sign": {"agree": 5, "disagree": 0}, "on_each_pair's_order": {"agree": 10, "disagree": 0}}, "all methods": {"on_each_member's_sign": {"agree": 5, "disagree": 0}, "on_each_pair's_order": {"agree": 8, "disagree": 1, "too_close_to_tell": 1}}, "r²SCAN+rVV10 against rev-vdW-DF2": {"on_each_member's_sign": {"agree": 5, "disagree": 0}, "on_each_pair's_order": {"agree": 10, "disagree": 0}, "mean_difference": 0.848, "mean_absolute_difference_as_percent_of_the_mean_size": 22.2, "mean_absolute_difference_in_changes_between_members_as_percent_of_their_mean_size": 20.1}, "optB88-vdW against rev-vdW-DF2": {"on_each_member's_sign": {"agree": 5, "disagree": 0}, "on_each_pair's_order": {"agree": 10, "disagree": 0}, "mean_difference": -0.246, "mean_absolute_difference_as_percent_of_the_mean_size": 6.4, "mean_absolute_difference_in_changes_between_members_as_percent_of_their_mean_size": 14.8}, "RPBE against rev-vdW-DF2": {"on_each_member's_sign": {"agree": 5, "disagree": 0}, "on_each_pair's_order": {"agree": 8, "disagree": 1, "too_close_to_tell": 1}, "mean_difference": 1.14, "mean_absolute_difference_as_percent_of_the_mean_size": 29.9, "mean_absolute_difference_in_changes_between_members_as_percent_of_their_mean_size": 74.2}}}]}